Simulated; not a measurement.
{"formula": "(HCl)2(Br2)", "space_group": "P-1", "property": "effective masses", "method": {"name": "r²SCAN+rVV10 without spin–orbit coupling or phonons, as the bare bands' conductivity masses, averaged over each edge's carriers at 300 K", "program": "The DFT code and BoltzTraP2 26.3.1"}, "notes": ["A carrier's mass is the harmonic mean over directions.", "The distance to the next band is the least at one k-point, among the states within 0.1 eV of the edge.", "Coordinates of k are in the reciprocal axes of the conventional cell.", "The remaining notes are on the crystal's structure and ground state.", "In a crystal of molecules, the gap in r²SCAN+rVV10 was typically 35 to 45% narrower than by G₀W₀ in our tests."], "caution": "Some of these results are doubtful; see the notes after them.", "structure": {"cell": {"a": 3.933, "b": 5.735, "c": 6.528, "alpha": 110.66, "beta": 94.87, "gamma": 90.13}, "sites": [["H", "2i", 0.308, 0.2434, 0.0484], ["Br", "2i", 0.4064, 0.698, 0.6], ["Cl", "2i", 0.1509, 0.2029, 0.8543]], "relaxed_in": "r²SCAN+rVV10", "starting_structure": "a calculated one from the Alexandria database"}, "values": {"electron_mass_mₑ": 2.2, "electron_masses_by_direction_mₑ": {"at 26° from the normal to the ac plane": 0.83, "at 22° from the normal to the bc plane": 9.9, "at 13° from c": 28}, "electron_density_of_states_mass_mₑ": 7.7, "effective_density_of_conduction_states_at_300_K_per_cm3": 5.3e+20, "conduction_bottom_at": "near k = (0.47, −0.29, 0.45)", "distance_to_the_next_conduction_band_eV": 2.92, "hole_mass_mₑ": 5.3, "hole_masses_by_direction_mₑ": {"at 3° from b": 2.5, "at 4° from a": 7.0, "at 2° from the normal to the ab plane": 39}, "hole_density_of_states_mass_mₑ": 9.2, "effective_density_of_valence_states_at_300_K_per_cm3": 7.1e+20, "valence_top_at": "near k = (0.15, −0.47, 0.09)", "distance_to_the_next_valence_band_eV": 0.11}, "ground_state": {"method": "r²SCAN+rVV10", "program": "dft", "energy_above_hull_meV_per_atom": 22, "magnetic_order": "none"}, "notes_on_the_results": {"notes": ["The remaining notes are on the crystal's structure and ground state.", "The crystal's relaxation moved far from the starting structure."], "on_the_method": {"known_error": "We have no test on crystals of molecules or on bands as narrow as its holes', whose masses depend strongly on the functional, and whose real carriers often hop as small polarons."}}, "run_times": {"this_property": ["r²SCAN+rVV10 single point with band energies, 5 runs (6 atoms, 72 k-points): from 4 s (bands at 306 k-points) to 9 s (bands at 211 k-points) on 16 vCPUs (Intel Xeon), summing to 32 s.", "r²SCAN+rVV10 single point with band energies (6 atoms, 72 k-points, bands at 2 k-points): 6 s on 4 vCPUs (Intel Xeon).", "BoltzTraP2, band interpolation and Boltzmann transport (6 atoms, 3 bands, 752 irreducible k-points): 19 s on 4 vCPUs (AMD EPYC).", "Together these used 10 vCPU-minutes."]}}